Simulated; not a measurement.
{"material": "amorphous Ge₂₅As₂₀In₁₄Se₄₁", "family": "infrared chalcogenide glasses", "design": {"base": "Se", "second": "As", "second_percent": 20, "third": "Ge", "third_percent": 25, "fourth": "In", "fourth_percent": 14}, "nominal_atomic_percent": {"As": 20.0, "Ge": 25.0, "In": 14.0, "Se": 41.0}, "method": "One cell of this glass, which learned potentials quenched from the melt and DFT then relaxed. One cell's values scatter about the glass's. The melts were cooled under a load, which was chosen to bring six trial glasses near their measured densities. So fast a quench leaves more disorder than a real glass has, and the composition may really crystallise or unmix. The cells were relaxed in r²SCAN+rVV10 at one k-point, without spin, first by VASP and then more tightly by our DFT code, which moved this cell's atoms by up to 0.03 Å. The density, the neighbours, the spectrum and HSE06's levels are our DFT code's, of the cells as it left them. The moduli, the formation energy and any dielectric constant are VASP's, of the cells as VASP had left them. A cell counts as relaxed if no force is over 0.15 eV/Å. A learned potential proposes how the ions follow a strain or a field, and directions in which it slides are pinned. That can leave one cell's modulus a fifth too high. The moduli are Voigt's averages, an upper bound. Neighbours are counted within 0.4 Å of the sum of their covalent radii but not across four-membered rings, and their means are over the atoms. The mean bond length averages each kind of bond's median. The formation energy is from the elements' crystals and molecules, whose runs had their own cutoff and k-meshes, with no correction. The electrons' responses are plain r²SCAN's. The spectrum is our DFT code's, of independent electrons on a 2×2×2 mesh, with the empty bands raised by HSE06's shift. Tauc's line is fitted where α is 100,000 to 400,000 per cm. The index is at 1550 nm, from that spectrum alone. The index leaves out the defects' absorption, below the Tauc gap or under 0.25 eV in r²SCAN. From that cut up to the foot of the range of Tauc's fit, or to 0.2 eV above the cut if that is higher, ε₂ is capped by a curve of Tauc's form, (1 − cut/E)², which is scaled to meet the spectrum there, so that ε₂ falls to zero with no step. That shape is a choice. The cut, and the share of ε₂ that the cap keeps, are the whole glass's. A nearly gapless cell's index can be a fifth from the others'. In plain r²SCAN this cell's gap is 0.32 eV at Γ, but 0.23 eV on the spectrum's mesh, so a gap at Γ overstates its band gap.", "check_against_measurements": {"summary": "Against measurements on chalcogenide films and glasses, this method's mean error, and its root-mean-square error in a change, were: density 3% low and 4% (32 cases, and 1 with no value); Young's modulus 14% low and 20% (32 cases); index 7% high and 11% (18 cases); dielectric constant κ 4% high and 24% (8 cases, and 2 with no value); Tauc gap 22% low and 29% (27 cases). Over amorphous materials of all sorts, they were 1% high and 2% for 50 bond lengths, and 1% high and 13% for 53 coordination numbers. Between like materials the Tauc gap did no better than predicting no change. There were too few cases to judge dielectric constant κ. No formation energy or thermal conductivity was compared. The check didn't have the cap on the spectrum, or our DFT code's relaxation, spectra and levels, so the errors with those are untested.", "properties": {"density": {"bar": "met", "least_change_taken_as_resolved": "10%"}, "Young's modulus": {"bar": "missed, with an error in a change of 20%, against a bar of 13% and 44% for predicting no change", "least_change_taken_as_resolved": "22%"}, "refractive index": {"bar": "missed, with an error in a change of 11%, against a bar of 3.5% and 22% for predicting no change", "least_change_taken_as_resolved": "13%"}, "mean bond length": {"bar": "missed, with an error in a change of 2.7% among films, against a bar of 2% and 22% for predicting no change", "least_change_taken_as_resolved": "4%"}, "mean coordination number": {"bar": "missed, with an error in a change of 13% (15% among films), against a bar of 10% and 69% for predicting no change", "least_change_taken_as_resolved": "17%"}}, "failed": {"Tauc gap, between like materials": "an error in a change of 29%, against a bar of 9% and 24% for predicting no change"}}, "atoms_in_the_cell": {"As": 20, "Ge": 25, "In": 14, "Se": 41}, "density_g_per_cm3": 5.129, "youngs_modulus_gpa": null, "mean_coordination": 3.18, "mean_bond_length_angstrom": 2.547, "formation_energy_ev_per_atom": -0.204, "refractive_index": null, "tauc_gap_ev": null, "bulk_modulus_gpa": null, "shear_modulus_gpa": null, "hse06_gap_between_levels_at_gamma_ev": 0.49, "failures": ["It gave no response to a field. As VASP had left it, its gap in r²SCAN is under 0.25 eV on the spectrum's finer mesh, which is too narrow for a finite field, and its response is left out."], "structure_from_the_learned_potential": {"cubic_cell_side_angstrom": 13.924, "positions_angstrom": {"As": [[9.705, 7.928, 10.57], [10.147, 5.451, 10.372], [10.355, 6.138, 13.633], [4.177, 12.067, 1.539], [6.665, 9.989, 13.168], [5.634, 13.807, 13.494], [13.048, 11.225, 4.632], [13.101, 7.257, 11.855], [1.24, 8.958, 1.387], [7.618, 0.145, 0.902], [0.221, 11.229, 0.879], [4.889, 6.544, 11.953], [2.87, 11.293, 3.606], [11.955, 5.067, 12.029], [0.718, 12.351, 3.029], [4.277, 1.362, 3.135], [7.041, 7.543, 12.808], [11.005, 8.322, 12.608], [1.068, 4.939, 0.305], [11.914, 6.37, 1.626]], "Ge": [[0.072, 6.168, 4.343], [4.997, 4.079, 13.022], [5.177, 5.979, 9.561], [13.824, 12.836, 10.714], [2.288, 12.272, 13.907], [5.329, 3.511, 9.155], [13.329, 0.704, 12.535], [2.904, 11.341, 11.637], [6.976, 12.313, 9.896], [13.274, 1.735, 8.251], [9.228, 13.824, 12.937], [4.719, 9.86, 0.708], [6.15, 12.421, 5.83], [5.374, 11.0, 11.34], [3.927, 13.24, 4.721], [10.288, 11.398, 1.368], [11.229, 12.912, 4.439], [4.319, 1.708, 0.501], [1.525, 9.577, 10.308], [13.839, 7.134, 0.289], [11.235, 4.857, 8.168], [13.42, 6.08, 7.704], [6.512, 7.044, 1.285], [7.796, 2.575, 1.411], [6.392, 2.667, 3.614]], "In": [[9.112, 8.767, 3.194], [6.889, 9.298, 7.767], [0.037, 1.438, 2.411], [2.654, 5.259, 2.352], [3.647, 11.533, 8.034], [11.379, 10.145, 7.108], [9.998, 2.627, 4.625], [2.425, 2.773, 10.21], [0.283, 12.197, 6.762], [7.592, 4.776, 6.737], [8.709, 11.912, 4.921], [1.385, 6.929, 9.501], [9.082, 2.966, 10.936], [3.138, 4.853, 6.097]], "Se": [[2.478, 13.712, 6.59], [2.313, 13.167, 10.143], [2.08, 0.783, 13.844], [5.382, 8.663, 2.613], [5.784, 4.726, 4.882], [7.475, 2.807, 8.462], [5.713, 13.392, 8.11], [5.132, 10.212, 6.015], [9.991, 3.153, 2.083], [8.381, 6.417, 2.574], [0.412, 4.36, 6.166], [7.502, 3.857, 13.249], [7.745, 1.346, 5.06], [2.362, 5.196, 11.13], [8.594, 10.899, 8.911], [12.044, 1.107, 5.227], [10.048, 5.07, 5.921], [2.546, 2.876, 3.825], [11.406, 8.094, 8.934], [2.9, 8.654, 13.583], [2.545, 6.873, 4.387], [1.458, 10.073, 7.865], [13.01, 4.167, 1.463], [10.826, 1.658, 12.664], [10.915, 2.491, 8.521], [8.968, 9.325, 5.739], [7.299, 6.736, 8.491], [11.162, 13.462, 2.08], [4.846, 9.485, 9.592], [12.607, 13.242, 8.633], [5.143, 5.082, 1.48], [8.431, 0.166, 10.679], [3.578, 2.746, 7.706], [13.842, 2.343, 10.703], [11.415, 9.46, 2.119], [8.095, 11.099, 2.361], [4.846, 2.02, 10.925], [10.179, 11.628, 12.932], [13.057, 7.734, 6.038], [3.657, 6.854, 7.882], [13.41, 10.513, 11.179]]}}, "structure_relaxed_by_dft": {"cubic_cell_side_angstrom": 13.823, "positions_angstrom": {"As": [[9.712, 7.928, 10.45], [10.001, 5.457, 10.23], [10.28, 6.094, 13.517], [4.238, 12.076, 1.573], [6.685, 9.993, 13.044], [5.62, 13.761, 13.469], [12.95, 11.129, 4.611], [13.056, 7.062, 11.725], [1.247, 8.984, 1.331], [7.651, 0.155, 0.922], [0.22, 11.263, 0.841], [4.871, 6.587, 11.938], [2.805, 11.115, 3.574], [11.78, 4.938, 11.885], [0.7, 12.286, 3.051], [4.331, 1.397, 3.11], [7.047, 7.569, 12.658], [11.036, 8.246, 12.499], [1.337, 4.954, 0.175], [11.947, 6.131, 1.551]], "Ge": [[0.013, 6.072, 4.24], [5.018, 4.096, 12.872], [4.744, 5.695, 9.657], [13.599, 12.799, 10.8], [2.316, 12.314, 0.055], [5.24, 3.337, 9.016], [13.085, 0.804, 12.605], [2.876, 11.353, 11.644], [6.875, 12.27, 9.744], [13.208, 1.778, 8.318], [9.152, 13.669, 12.845], [4.753, 9.872, 0.699], [5.976, 12.273, 5.642], [5.324, 11.033, 11.259], [3.706, 13.149, 4.658], [10.322, 11.255, 1.333], [11.126, 12.8, 4.46], [4.312, 1.783, 0.562], [1.543, 9.537, 10.374], [0.029, 7.063, 0.253], [11.112, 4.915, 8.059], [13.289, 6.067, 7.626], [6.553, 7.009, 1.251], [7.839, 2.633, 1.358], [6.389, 2.877, 3.61]], "In": [[9.144, 8.644, 3.193], [6.785, 9.119, 7.744], [0.01, 1.466, 2.668], [2.754, 5.191, 2.355], [3.578, 11.3, 7.832], [11.197, 10.082, 6.987], [9.925, 2.621, 4.581], [2.469, 2.203, 10.233], [0.08, 12.046, 6.845], [7.516, 5.023, 6.763], [8.587, 11.854, 4.918], [1.288, 6.87, 9.527], [8.837, 2.966, 10.638], [3.058, 4.834, 6.134]], "Se": [[2.291, 13.48, 6.611], [2.139, 13.115, 10.09], [2.086, 0.904, 13.745], [5.375, 8.591, 2.573], [5.603, 4.895, 5.083], [7.415, 2.799, 8.222], [5.569, 13.243, 7.95], [5.062, 10.004, 5.943], [10.15, 3.027, 2.032], [8.377, 6.302, 2.568], [0.329, 4.319, 6.097], [7.553, 3.756, 12.922], [7.72, 1.342, 5.003], [2.523, 4.901, 10.797], [8.466, 10.811, 8.808], [11.967, 1.097, 5.247], [9.963, 5.117, 5.839], [2.592, 2.894, 3.829], [11.478, 8.209, 8.903], [2.927, 8.685, 13.429], [2.44, 6.854, 4.315], [1.318, 9.941, 7.902], [13.105, 3.994, 1.042], [10.648, 1.693, 12.457], [10.838, 2.556, 8.439], [8.86, 9.193, 5.71], [7.18, 6.716, 8.661], [11.109, 13.332, 2.094], [4.729, 9.47, 9.565], [12.394, 13.234, 8.705], [5.247, 5.013, 1.432], [8.406, 0.116, 10.557], [3.442, 2.603, 7.64], [13.75, 2.421, 10.789], [11.44, 9.289, 2.082], [8.128, 10.937, 2.298], [4.985, 1.806, 10.806], [10.286, 11.553, 12.794], [12.881, 7.664, 5.909], [3.545, 6.847, 7.894], [13.307, 10.461, 11.249]]}}, "structure_as_vasp_had_left_it": {"cubic_cell_side_angstrom": 13.841, "positions_angstrom": {"As": [[9.728, 7.956, 10.455], [10.0, 5.479, 10.237], [10.293, 6.106, 13.525], [4.249, 12.093, 1.583], [6.698, 9.999, 13.058], [5.631, 13.773, 13.498], [12.971, 11.135, 4.604], [13.074, 7.077, 11.73], [1.25, 9.0, 1.339], [7.666, 0.158, 0.93], [0.223, 11.282, 0.841], [4.866, 6.591, 11.955], [2.808, 11.141, 3.58], [11.792, 4.951, 11.883], [0.699, 12.31, 3.053], [4.332, 1.405, 3.114], [7.049, 7.572, 12.663], [11.053, 8.264, 12.51], [1.345, 4.971, 0.163], [11.966, 6.138, 1.542]], "Ge": [[0.007, 6.078, 4.242], [5.03, 4.092, 12.882], [4.724, 5.684, 9.679], [13.611, 12.818, 10.833], [2.324, 12.332, 0.058], [5.248, 3.331, 9.029], [13.103, 0.815, 12.637], [2.89, 11.37, 11.664], [6.89, 12.285, 9.751], [13.221, 1.774, 8.338], [9.166, 13.689, 12.863], [4.765, 9.886, 0.703], [5.973, 12.292, 5.648], [5.339, 11.044, 11.268], [3.704, 13.179, 4.669], [10.339, 11.272, 1.334], [11.145, 12.809, 4.464], [4.32, 1.791, 0.56], [1.553, 9.552, 10.401], [0.031, 7.08, 0.245], [11.121, 4.926, 8.072], [13.302, 6.072, 7.633], [6.565, 7.01, 1.246], [7.858, 2.642, 1.364], [6.405, 2.871, 3.62]], "In": [[9.157, 8.654, 3.189], [6.792, 9.131, 7.743], [13.832, 1.481, 2.673], [2.761, 5.21, 2.36], [3.574, 11.31, 7.839], [11.21, 10.103, 6.988], [9.941, 2.627, 4.598], [2.475, 2.175, 10.248], [0.067, 12.057, 6.859], [7.521, 5.033, 6.771], [8.594, 11.872, 4.932], [1.291, 6.885, 9.532], [8.847, 2.967, 10.644], [3.056, 4.828, 6.135]], "Se": [[2.289, 13.497, 6.627], [2.136, 13.124, 10.099], [2.089, 0.907, 13.764], [5.391, 8.595, 2.575], [5.604, 4.884, 5.075], [7.418, 2.794, 8.221], [5.572, 13.26, 7.962], [5.055, 10.019, 5.937], [10.171, 3.029, 2.035], [8.392, 6.298, 2.56], [0.319, 4.317, 6.107], [7.571, 3.763, 12.941], [7.731, 1.325, 5.012], [2.519, 4.892, 10.807], [8.485, 10.841, 8.795], [11.988, 1.087, 5.265], [9.982, 5.127, 5.843], [2.592, 2.9, 3.837], [11.507, 8.23, 8.922], [2.933, 8.701, 13.451], [2.433, 6.875, 4.332], [1.306, 9.942, 7.924], [13.129, 4.004, 1.02], [10.661, 1.696, 12.476], [10.847, 2.562, 8.453], [8.864, 9.195, 5.718], [7.196, 6.727, 8.679], [11.125, 13.354, 2.097], [4.734, 9.48, 9.575], [12.395, 13.248, 8.738], [5.262, 5.011, 1.434], [8.416, 0.117, 10.574], [3.446, 2.592, 7.653], [13.763, 2.427, 10.812], [11.465, 9.307, 2.079], [8.141, 10.958, 2.296], [5.006, 1.799, 10.823], [10.298, 11.568, 12.81], [12.889, 7.672, 5.915], [3.558, 6.847, 7.903], [13.33, 10.475, 11.283]]}}, "electronic_dielectric_constant": null, "notes_on_the_results": {"why_null": "Values of refractive_index and tauc_gap_ev that aren't known to be sound are left out. Values of youngs_modulus_gpa, bulk_modulus_gpa and shear_modulus_gpa that aren't known to be sound are left out."}, "run_times": ["melt and quench on a learned NEP in LAMMPS, and an anneal on PET-MAD-S 1.6, 6 runs (100 atoms): 1,017 to 1,588 s each on 4 vCPUs (AMD EPYC).", "r²SCAN+rVV10 relaxation in our DFT code, 6 runs (100 atoms): 66 to 185 s each on 8 vCPUs (AMD EPYC).", "r²SCAN optical spectrum and HSE06 levels in our DFT code, 6 runs (100 atoms): 102 to 412 s each on 16 vCPUs (AMD EPYC)."]}